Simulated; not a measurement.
{"material": "amorphous Sb₃₄Ge₁₂Se₅₄", "nominal_atomic_percent": {"Ge": 12.0, "Sb": 34.0, "Se": 54.0}, "how_its_cells_were_made": "A learned potential (a NEP) cooled 6 melts of about 100 atoms (starting temperature 1200 K) at 0.7 K/ps, under 0.3 GPa, and another, PET-MAD, annealed them. VASP, in r²SCAN+rVV10 without spin, then relaxed each glass's atoms and volume at 0 K. The melts were cooled under a load, which was chosen to bring six trial glasses near their measured densities. So fast a quench leaves more disorder than a real glass has, and the composition may really crystallise or unmix.", "cell": "Number 4 of 6. One cell's values scatter about the glass's.", "atoms_in_the_cell": {"Ge": 12, "Sb": 34, "Se": 54}, "structure": {"method": "A learned potential's quench, last relaxed in r²SCAN+rVV10 by our DFT code.", "cubic_cell_side_angstrom": 14.532, "positions_angstrom": {"Ge": [[1.86, 10.71, 9.65], [9.28, 12.8, 12.97], [5.48, 11.08, 13.51], [7.18, 0.33, 4.94], [13.75, 13.08, 10.02], [1.1, 1.98, 3.9], [8.07, 5.46, 2.09], [4.98, 6.86, 10.04], [5.55, 10.33, 10.07], [9.17, 12.14, 2.68], [1.62, 1.24, 1.55], [13.86, 14.39, 6.68]], "Sb": [[9.72, 5.15, 6.73], [4.97, 6.1, 4.43], [13.2, 5.66, 5.58], [9.81, 2.66, 12.39], [14.21, 8.7, 12.82], [12.29, 1.87, 7.56], [10.8, 0.06, 9.39], [4.77, 13.49, 12.67], [10.13, 3.96, 1.23], [3.36, 9.67, 6.12], [0.45, 4.94, 0.16], [9.35, 12.51, 6.18], [6.7, 9.14, 2.6], [13.84, 12.99, 3.41], [8.18, 1.67, 1.03], [4.27, 12.92, 2.29], [7.17, 4.12, 9.03], [6.15, 0.02, 8.24], [0.01, 8.11, 8.23], [2.97, 4.92, 11.62], [10.96, 8.83, 0.03], [13.06, 12.06, 14.48], [3.27, 3.32, 9.18], [7.33, 14.0, 11.48], [14.26, 2.3, 9.74], [0.34, 5.76, 10.64], [3.64, 2.74, 0.69], [4.75, 7.12, 1.7], [10.62, 7.1, 9.86], [13.13, 8.71, 3.33], [4.54, 2.62, 5.44], [1.46, 8.5, 3.1], [8.45, 8.43, 13.09], [12.42, 0.9, 2.44]], "Se": [[7.03, 5.71, 10.99], [12.02, 5.1, 7.97], [3.88, 11.96, 9.47], [9.66, 10.52, 4.64], [2.09, 7.48, 5.46], [1.89, 13.41, 1.34], [2.32, 4.56, 1.98], [5.95, 8.48, 5.08], [5.88, 8.63, 8.51], [11.62, 11.58, 2.14], [0.74, 10.57, 7.53], [6.28, 5.44, 0.52], [10.9, 5.37, 4.43], [7.23, 4.77, 4.21], [7.89, 10.89, 14.09], [12.66, 0.25, 11.34], [4.06, 0.42, 6.69], [13.37, 2.66, 4.08], [5.67, 2.2, 10.02], [9.82, 14.26, 0.36], [9.55, 3.09, 9.91], [2.08, 3.48, 5.44], [4.18, 10.64, 0.92], [11.85, 12.18, 8.98], [0.75, 4.49, 8.37], [14.02, 1.47, 0.45], [4.57, 1.56, 3.08], [9.61, 14.24, 4.17], [0.16, 10.11, 0.5], [12.66, 12.55, 5.71], [12.72, 8.21, 5.91], [9.71, 5.0, 13.42], [0.84, 13.9, 8.5], [4.5, 5.34, 8.03], [8.86, 7.7, 2.37], [12.35, 6.96, 13.41], [14.12, 6.34, 2.81], [1.77, 3.08, 13.03], [9.29, 9.2, 10.8], [5.62, 14.27, 0.47], [12.55, 8.91, 9.7], [1.63, 7.02, 13.77], [2.11, 8.46, 10.14], [7.34, 2.16, 13.17], [11.8, 10.6, 12.77], [7.47, 11.71, 10.06], [2.48, 10.92, 4.08], [6.73, 12.59, 5.96], [4.95, 9.22, 12.12], [8.09, 1.3, 7.11], [1.13, 14.34, 5.04], [9.25, 7.52, 7.66], [0.57, 11.76, 11.42], [13.13, 3.99, 11.4]]}}, "density": {"method": "The volume that VASP's r²SCAN+rVV10 gave after the learned potential's quench.", "known_error": "It was about 4% under the measured density in 32 chalcogenide glasses and films.", "g_per_cm3": 5.02}, "thermal_conductivity": {"method": "Calculated by the harmonic theory of Allen and Feldman, in r²SCAN+rVV10 without spin, by our plane-wave PAW DFT code. That relaxed the cell's atoms again at its volume, to 0.003 eV/Å, and found its force constants by perturbation theory, at 300 eV and Γ. They were interpolated to 4×4×4 wavevectors, with the long-ranged forces of the Born charges. A mode's diffusivity sums its couplings to the others by the heat flux, and we gave that sum's delta function a Gaussian's standard deviation of 0.35 meV, which is four spacings of the lower half of the modes. The modes have Bose–Einstein statistics, and the structure is frozen at every temperature. Anharmonicity, the long free paths of sound waves, any electrons' heat and a film's interfaces are left out.", "known_error": "It usually reads low, and it failed its check on changes. For about 35 chalcogenide glasses and films at room temperature, it gave a median of about 0.75 of the measured value, and 0.6 to 1.15 for eight in ten. Most bulk selenides read about 0.7, as did Ge₂Sb₂Te₅, the best-measured film, while one laboratory's films and two Te-rich glasses mostly read high. It followed the changes among bulk Ge–Ga–Se glasses, but among like tellurides it did worse than assuming none. Other temperatures are unchecked, and many such glasses soften or crystallise below 600 K.", "at_300_k_w_per_m_k": 0.139, "along_x_y_and_z_at_300_k_w_per_m_k": [0.134, 0.145, 0.138], "by_temperature_w_per_m_k": {"100 K": 0.126, "150 K": 0.133, "200 K": 0.136, "250 K": 0.138, "300 K": 0.139, "400 K": 0.14, "500 K": 0.14, "600 K": 0.14}}, "dielectric_response": {"method": "Perturbation theory in r²SCAN+rVV10 by our DFT code, on one shifted k-point, with the ions' part from the harmonic modes at Γ. One soft mode can dominate that part in a cell.", "known_error": "These weren't checked against measurements, and defect levels in a quenched cell's gap can inflate them. In 99 chalcogenide cells the electronic constant was a median 6% above that of a method in VASP, and the static one 9%. In this cell, the program warned that the k-points may be too few for this response.", "electronic_dielectric_constant": 10.1, "static_dielectric_constant": 22.4, "mean_born_charges_e": {"Ge": 2.11, "Sb": 2.3, "Se": -1.92}}, "run_times": ["r²SCAN+rVV10 relaxation, perturbation theory with a field and Allen–Feldman sums in our DFT code (100 atoms): 1,149 s on 16 vCPUs (AMD EPYC)."]}